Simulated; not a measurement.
{"formula": "Ba3Cu2Zn2As4", "space_group": "P-3m1", "property": "electric field gradients and quadrupole couplings", "method": {"name": "r²SCAN+rVV10", "program": "dft", "known_error": "In our tests on 74 crystals, 83 quadrupole couplings of various elements lay typically 10% from the measured ones, and within 25% four times in five, though small ones can be far off."}, "notes": ["The gradients are for atoms at rest. Vzz is the tensor's principal value of largest size. A coupling is the size of eQVzz/h, for the isotope's tabulated quadrupole moment Q (Stone, IAEA, INDC(NDS)-0833, 2021). A site's number counts its element's sites in the structure's order."], "caution": "The crystal's structure or ground state is in some doubt; see the notes after the results.", "values": {"sites": {"Ba1": {"Vzz_1e21_V_per_m2": -7.42, "asymmetry": 0.0, "isotope": "137Ba", "quadrupole_coupling_size_MHz": 42.3, "highest_NQR_line_MHz": 21.2}, "Ba2": {"Vzz_1e21_V_per_m2": -6.2, "asymmetry": 0.0, "isotope": "137Ba", "quadrupole_coupling_size_MHz": 35.4, "highest_NQR_line_MHz": 17.7}, "Cu": {"Vzz_1e21_V_per_m2": 11.5, "asymmetry": 0.0, "Vzz_axis": "along c", "isotope": "63Cu", "quadrupole_coupling_size_MHz": 61.2, "highest_NQR_line_MHz": 30.6}, "Zn": {"Vzz_1e21_V_per_m2": 0.09, "asymmetry": 0.0, "isotope": "67Zn", "quadrupole_coupling_size_MHz": 0.252, "highest_NQR_line_MHz": 0.076}, "As1": {"Vzz_1e21_V_per_m2": -4.01, "asymmetry": 0.0, "isotope": "75As", "quadrupole_coupling_size_MHz": 30.2, "highest_NQR_line_MHz": 15.1}, "As2": {"Vzz_1e21_V_per_m2": -6.99, "asymmetry": 0.0, "isotope": "75As", "quadrupole_coupling_size_MHz": 52.6, "highest_NQR_line_MHz": 26.3}}}, "structure": {"cell": {"a": 4.295, "c": 16.722}, "sites": [["Ba", "1a", 0, 0, 0], ["Ba", "2c", 0, 0, 0.2753], ["Cu", "2d", "1/3", "2/3", 0.1381], ["Zn", "2d", "1/3", "2/3", 0.5566], ["As", "2d", "1/3", "2/3", 0.4027], ["As", "2d", "1/3", "2/3", 0.8624]], "relaxed_in": "r²SCAN+rVV10", "starting_structure": "a calculated one from the Alexandria database"}, "ground_state": {"method": "r²SCAN+rVV10", "program": "dft", "energy_above_hull_meV_per_atom": 21, "magnetic_order": "none"}, "notes_on_the_results": {"notes": ["By Löwdin's projections, Cu's d orbitals hold 9.76 electrons, and dxy + dx²−y² − (dxz + dyz)/2 − dz² is −0.01, with z along the axis of Vzz. These counts move charge from anions to cations, so they compare only between sites with like neighbours, and to about 0.03 electron. A positive imbalance makes Vzz more positive, but uneven p orbitals, which aren't counted, often outweigh it.", "At Ba1, Ba2, Zn, As1 and As2, a coarser mesh of k-points may change the gradient by up to a quarter, or by 0.04 × 10²¹ V/m² where it is small.", "The remaining notes are on the crystal's structure and ground state.", "The ground state's bands, in r²SCAN+rVV10, touch or overlap only slightly, and that functional can close a real gap."]}, "run_times": {"this_property": ["r²SCAN+rVV10 single point with electric field gradients, 2 runs (11 atoms): 10 s (441 k-points) and 14 s (900 k-points) on 16 vCPUs (AMD EPYC).", "r²SCAN+rVV10 single point (11 atoms, 441 k-points): 15 s on 16 vCPUs (AMD EPYC).", "Together these used 10 vCPU-minutes."]}}